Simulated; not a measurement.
{"formula": "MgAg8Ga6", "space_group": "R-3", "property": "relaxed structure and formation energy", "method": {"name": "r²SCAN", "program": "dft", "known_error": "On alloys and other crystals with few anions or none in our tests, it missed measured formation enthalpies by 0.05 eV per atom and volumes by 1.5% on average. Its competing phases and elements may have used any of our builds. Put on one zero, their energies agreed within 0.13 meV per atom in nine of ten, but about one magnetic run in fifty ended in another state."}, "notes": ["A learned potential took the relaxation's first steps, and DFT finished it. No distortion of lower symmetry was looked for, except any that an order of spins or orbitals brings, so the crystal may be unstable against one.", "The hull is built from a list of measured and predicted phases of these elements, in the same method. Most of those were relaxed by a learned potential and then loosely by DFT, which in a few left the potential's cell as it was.", "In our tests the cohesive energies of 22 transition metals missed by 0.4 eV per atom on average, and a compound carries its elements' errors in proportion.", "The states at the Fermi level are averaged over about 0.1 eV.", "A label such as Ag1 counts that element's sites, in the structure's order.", "The formation energy is relative to hcp Mg, fcc Ag and α-Ga.", "Our list of phases has no other structure of this formula, so none was compared."], "structure": {"cell": {"a": 8.11, "c": 14.509}, "sites": [["Mg", "3a", 0, 0, 0], ["Ag", "6c", 0, 0, 0.2056], ["Ag", "18f", 0.0122, 0.3229, 0.1299], ["Ga", "18f", 0.005, 0.2016, 0.6347]], "relaxed_in": "r²SCAN", "before_relaxation": {"source": "a calculated one from the Alexandria database", "space_group": "R-3", "cell": {"a": 8.219, "c": 14.686}, "sites": [["Mg", "3a", 0, 0, 0], ["Ag", "6c", 0, 0, 0.2056], ["Ag", "18f", 0.0109, 0.3207, 0.1298], ["Ga", "18f", 0.0052, 0.202, 0.6345]]}}, "values": {"formation_energy_eV_per_atom": 0.052, "energy_above_hull_meV_per_atom": 94, "cohesive_energy_eV_per_atom": 2.73, "band_gap_eV": 0.0, "states_at_fermi_level_per_eV_per_atom": 0.31, "unenhanced_sommerfeld_coefficient_mJ_per_K2_per_mol_of_atoms": 0.74, "density_g_per_cm3": 7.87, "volume_Å3_per_atom": 18.37, "magnetic_order": "none", "dimensions_of_bonding": 3, "is_polar": false, "nearest_neighbours_Å": {"Ag–Ga": 2.64, "Ag–Ag": 2.8, "Mg–Ag": 2.98}, "neighbours": {"Mg": "8 Ag (2 at 2.98 and 6 at 3.19 Å) and 6 Ga at 3.39 Å", "Ag1": "6 Ag (3 at 2.80 and 3 at 2.85 Å), 3 Ga at 2.82 Å and 1 Mg at 2.98 Å", "Ag2": "4 Ga at 2.64 to 2.86 Å, 5 Ag at 2.80 to 2.94 Å and 1 Mg at 3.19 Å", "Ga": "5 Ag at 2.64 to 2.86 Å, 3 Ga (1 at 2.71 and 2 at 2.80 Å) and 1 Mg at 3.39 Å"}, "lowest_mixture_of_other_formulas": [{"formula": "Ag3Ga", "space_group": "R3", "share_of_atoms": 0.711, "formation_energy_eV_per_atom": -0.014, "structure_is_by_analogy": true}, {"formula": "Mg2Ga5", "space_group": "I4/mmm", "share_of_atoms": 0.233, "formation_energy_eV_per_atom": -0.137, "structure_is_from": "the Materials Project"}, {"formula": "Ga", "share_of_atoms": 0.056}], "energy_above_that_mixture_meV_per_atom": 94}, "notes_on_the_results": {"notes": ["No lower state came from starting with parallel spins."]}, "run_times": {"relaxation_and_ground_state": ["The learned potential PET-MAD, first guess at the structure, which DFT may not use (15 atoms): 12 s on 4 vCPUs (AMD EPYC).", "r²SCAN single point, 2 runs (15 atoms): 25 s (162 k-points, light settings) and 28 s (50 k-points, spin-polarised) on 4 vCPUs (Intel Xeon).", "r²SCAN single point, 3 runs (15 atoms): from 16 s to 23 s (both of those: 162 k-points, spin-polarised, light settings) on 16 vCPUs (Intel Xeon), summing to 57 s.", "r²SCAN relaxation (15 atoms, 162 k-points, 4 steps): 16 s on 16 vCPUs (Intel Xeon).", "r²SCAN single point with band energies (15 atoms, 175 k-points, bands at 134 k-points): 26 s on 16 vCPUs (Intel Xeon).", "Together these used 31 vCPU-minutes."]}}